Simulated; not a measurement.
{"formula": "Sc4MgIr2Ga", "space_group": "R-3m", "property": "orbital make-up of the electronic states", "method": {"name": "r²SCAN, with Löwdin's projections of the states", "program": "our DFT code", "known_error": "In our tests on 61 crystals, our DFT code and VASP agreed within 0.05 eV on a centre and 1 point on a share nine times in ten, but another choice of orbitals often changes a share by 10 to 60% of itself, and typically moves a centre by 0.1 eV, or by 0.3 for an early metal's d and 0.7 for a metal's p."}, "notes": ["Our DFT code projects the states on free atoms' orbitals, made orthogonal by Löwdin's method, and our own script averages over energy, so counts and shares are approximate.", "A shell's centre is the mean energy of the middle 80% of its filled states, over all its element's atoms, and its marks are the means around their 10% and 90% points. Its count includes its share of the bonds, so a formally empty shell has one too.", "Energies are from the Fermi level, and states are counted down to −12 eV, or −17 for Sc 3d, Ga 4s and Ga 4p. A shell may have gaps between its marks, so its centre is a mean and needn't be a level. Weight in a distant band can pull a mark far out, and the centre too.", "Densities of states are of both spins, and are converged to about 5%, except beside narrow peaks and in dips. Those at the Fermi level are averaged over about 0.1 eV, so beside a steep edge they take in its tail.", "The rest of the states lies in shells that aren't named, such as most elements' outer s, or in no orbital, as between the atoms. Most metals' empty p shells aren't projected on, so their neighbours' counts and shares take in part of that weight.", "The d shell of Sc is wide enough to take in part of the neighbours' states, so its weight in the filled states and at the Fermi level can be too high.", "These states are calculated without spin–orbit coupling, which would split Ir 5d."], "values": {"filled_shells": {"Sc 3d": {"electrons_per_atom": 1.9, "centre_eV": -2.21, "lower_mark_eV": -4.3, "upper_mark_eV": -0.3}, "Ir 5d": {"electrons_per_atom": 8.1, "centre_eV": -2.86, "lower_mark_eV": -3.6, "upper_mark_eV": -1.9}, "Ga 4s": {"electrons_per_atom": 1.3, "centre_eV": -6.74, "lower_mark_eV": -8.0, "upper_mark_eV": -2.4}, "Ga 4p": {"electrons_per_atom": 2.7, "centre_eV": -2.54, "lower_mark_eV": -5.0, "upper_mark_eV": -0.7}}, "states_at_the_fermi_level_per_eV_per_atom": 0.53, "mean_states_per_eV_per_atom_in_ranges_from_the_fermi_level": {"−1.5 to 0 eV": 0.56, "−0.3 to 0 eV": 0.5, "0 to 0.3 eV": 0.49, "0 to 1.5 eV": 0.89}, "shares_at_the_fermi_level_percent": {"Sc 3d": 58, "Ir 5d": 11, "Ga 4p": 4, "Ga 4s": 1, "the rest": 25}, "states_at_the_fermi_level_per_eV_per_atom_of_its_element": {"Sc 3d": 0.62, "Ir 5d": 0.23, "Ga 4s": 0.052, "Ga 4p": 0.18}}, "structure": {"cell": {"a": 4.661, "c": 22.98}, "sites": [["Sc", "6c", 0, 0, 0.1269], ["Sc", "6c", 0, 0, 0.3772], ["Mg", "3a", 0, 0, 0], ["Ir", "6c", 0, 0, 0.2526], ["Ga", "3b", 0, 0, 0.5]], "relaxed_in": "r²SCAN", "starting_structure": "a calculated one from the Alexandria database"}, "ground_state": {"method": "r²SCAN", "program": "our DFT code", "energy_above_hull_meV_per_atom": 49, "magnetic_order": "none"}, "notes_on_the_results": {"notes": ["Within 1.5 eV of the Fermi level the density of states, per eV and atom and averaged over about 0.1 eV, is highest (2.09) at +1.35 eV. Within 1.5 eV of the Fermi level it is lowest (0.28) at +0.35 eV."]}, "run_times": {"this_property": ["Our DFT code, r²SCAN single point with density of states (8 atoms, 9×9×9 k-mesh, 17×17×17 k-mesh for the density of states): 26 s on 16 vCPUs (AMD EPYC)."]}}